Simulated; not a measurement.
{"formula": "Ag2Al2Te3S", "space_group": "C2", "property": "second-order optical susceptibility", "method": {"name": "r²SCAN perturbation theory to third order, for the electrons at low frequency with the ions held, on the structure from r²SCAN+rVV10", "program": "The DFT code, with our own scripts for the figures over directions", "known_error": "In our tests on 17 crystals with gaps over 1.5 eV in r²SCAN, a main entry was typically 15% from the one measured with infrared light and at worst 3 times it, in NaNO₂, and small entries were far rougher."}, "notes": ["The response has local fields but no excitons, and keeps r²SCAN's own gap, which is about 1.7 eV on its k-mesh, though a mesh can miss the band edges.", "d is half of χ⁽²⁾, in Voigt's notation with x along a, y along b and z normal to both. Symmetry, and Kleinman's at low frequency, gives the entries that aren't listed, and all change sign in the inverted crystal.", "A powder's d is Kurtz and Perry's root mean square over orientations, which ignores phase matching. The largest d is a size, without its sign.", "The values leave out spin–orbit coupling.", "The remaining notes are on the crystal's structure and ground state.", "r²SCAN+rVV10 puts Cu's and Ag's filled d levels too high, so such a compound's gap is typically 0.6 to 1.1 eV too narrow, and can close."], "structure": {"cell": {"a": 12.931, "b": 6.252, "c": 6.12, "beta": 116.75}, "sites": [["Ag", "4c", 0.1121, 0, 0.8313], ["Al", "4c", 0.1183, 0.4647, 0.3849], ["Te", "2a", 0, 0.7032, 0], ["Te", "4c", 0.2476, 0.2207, 0.2635], ["S", "2b", 0, 0.2751, 0.5]], "relaxed_in": "r²SCAN+rVV10", "starting_structure": "a calculated one, made by putting other elements into a structure from the Materials Project or the Crystallography Open Database and relaxing it with the learned potential PET-OMat"}, "values": {"powder_d_pm_per_V": 23.6, "largest_d_with_pump_and_harmonic_polarised_alike_pm_per_V": 37.3, "light_polarised_for_that_d": "at θ = 43° from z and φ = 62° from x", "d_pm_per_V": {"d23": 22.5, "d14": 19.9, "d16": -14.7, "d22": 6.89}, "refractive_indices_for_light_polarised": {"at θ = 88° from z and φ = 180° from x": 2.622, "at θ = 2° from z and φ = 0° from x": 2.685, "along b": 2.687}, "miller_ratio_pm_per_V": 0.104}, "ground_state": {"method": "r²SCAN+rVV10", "program": "dft", "energy_above_hull_meV_per_atom": 37, "magnetic_order": "none"}, "notes_on_the_results": {"notes": ["Miller's ratio is the powder's d over the cube of the mean linear susceptibility. The run bounds its own numerical error at 0.01 pm/V in an entry of d."]}, "run_times": {"this_property": ["r²SCAN DFPT Raman tensors and χ⁽²⁾ with their ground state (8 atoms, 4×4×4 k-mesh, 7×7×7 k-mesh for the density and further k-points of its own for the field's response): 7.8 min on 16 vCPUs (AMD EPYC)."]}}